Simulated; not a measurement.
{"formula": "V2Fe3", "space_group": "I4/mmm", "property": "orbital make-up of the electronic states", "method": {"name": "r²SCAN, with Löwdin's projections of the states", "program": "our DFT code", "known_error": "In our tests on 61 crystals, our DFT code and VASP agreed within 0.05 eV on a centre and 1 point on a share nine times in ten, but another choice of orbitals often changes a share by 10 to 60% of itself, and typically moves a centre by 0.1 eV, or by 0.3 for an early metal's d and 0.7 for a metal's p."}, "notes": ["Our DFT code projects the states on free atoms' orbitals, made orthogonal by Löwdin's method, and our own script averages over energy, so counts and shares are approximate.", "A shell's centre is the mean energy of the middle 80% of its filled states, over all its element's atoms, and its marks are the means around their 10% and 90% points. Its count includes its share of the bonds, so a formally empty shell has one too.", "Energies are from the Fermi level, and states are counted down to −12 eV, or −17 for V 3d. A shell may have gaps between its marks, so its centre is a mean and needn't be a level. Weight in a distant band can pull a mark far out, and the centre too.", "Densities of states are of both spins, and are converged to about 5%, except beside narrow peaks and in dips. Those at the Fermi level are averaged over about 0.1 eV, so beside a steep edge they take in its tail.", "The rest of the states lies in shells that aren't named, such as most elements' outer s, or in no orbital, as between the atoms. Most metals' empty p shells aren't projected on, so their neighbours' counts and shares take in part of that weight.", "The remaining notes are on the crystal's structure and ground state.", "r²SCAN puts the magnetic metals Cr, Fe and Co too low in energy beside many of their compounds, so one that has been made can seem unstable, most of all where that element is among its competing phases.", "r²SCAN can give a metal moments that are too large, or that the real one lacks, and can choose the wrong order."], "values": {"filled_shells": {"V 3d": {"electrons_per_atom": 3.9, "centre_eV": -2.4, "lower_mark_eV": -4.3, "upper_mark_eV": -0.8}, "Fe 3d": {"electrons_per_atom": 6.7, "centre_eV": -2.96, "lower_mark_eV": -4.6, "upper_mark_eV": -1.2}}, "states_at_the_fermi_level_per_eV_per_atom": 0.6, "mean_states_per_eV_per_atom_in_ranges_from_the_fermi_level": {"−1.5 to 0 eV": 0.8, "−0.3 to 0 eV": 0.49, "0 to 0.3 eV": 0.86, "0 to 1.5 eV": 1.22}, "shares_at_the_fermi_level_percent": {"V 3d": 44, "Fe 3d": 41, "the rest": 16}, "states_at_the_fermi_level_per_eV_per_atom_of_its_element": {"V 3d": 0.65, "Fe 3d": 0.4}}, "structure": {"cell": {"a": 2.941, "c": 14.378}, "sites": [["V", "4e", 0, 0, 0.3977], ["Fe", "2a", 0, 0, 0], ["Fe", "4e", 0, 0, 0.2009]], "relaxed_in": "r²SCAN", "starting_structure": "a calculated one from the Alexandria database"}, "ground_state": {"method": "r²SCAN", "program": "our DFT code", "energy_above_hull_meV_per_atom": 25, "magnetic_order": "ferrimagnetic"}, "notes_on_the_results": {"notes": ["Within 1.5 eV of the Fermi level the density of states, per eV and atom and averaged over about 0.1 eV, is highest (1.86) at +1.45 eV. Within 1.5 eV of the Fermi level it is lowest (0.39) at −0.35 eV."]}, "run_times": {"this_property": ["Our DFT code, r²SCAN single point with density of states (5 atoms, 12×12×12 k-mesh, 23×23×23 k-mesh for the density of states, spin-polarised): 36 s on 16 vCPUs (AMD EPYC)."]}}